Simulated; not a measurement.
{"formula": "BaCaGeO4", "space_group": "P2_1/m", "property": "refractive index and optical absorption", "method": {"name": "r²SCAN by independent particles, moved to HSE06's gap, without excitons, local fields, phonons or spin–orbit coupling", "program": "dft", "known_error": "In our tests on 54 crystals with direct gaps over 1.2 eV, it missed the refractive index measured below the gap by 3% on average, while Abbe numbers were about a quarter too high, and absorption near the edge was often only half the measured."}, "notes": ["The remaining notes are on the crystal's structure and ground state.", "The gap in r²SCAN is typically 20 to 30% too narrow, by our tests."], "values": {"refractive_index_at_long_wavelengths": 1.76, "electronic_permittivity": 3.11, "refractive_index_at_589_nm": 1.79, "refractive_index_at_589_nm_by_polarisation": {"along b": 1.76, "at 28° from a": 1.79, "at 10° from c": 1.82}, "birefringence_at_long_wavelengths": 0.055, "birefringence_at_589_nm": 0.057, "abbe_number": 48, "onset_of_direct_absorption_at_1_per_μm_eV": 5.55, "onset_above_band_gap_eV": 0.08, "onset_of_direct_absorption_at_10_per_μm_eV": 6.69, "direct_absorption_at_589_nm_per_μm": 0, "efficiency_of_an_ideal_solar_cell_0.5_μm_thick_by_direct_absorption_percent": 0.0}, "structure": {"cell": {"a": 5.714, "b": 5.837, "c": 7.109, "beta": 108.07}, "sites": [["Ba", "2e", 0.2133, 0.25, 0.4312], ["Ca", "2e", 0.3042, 0.25, 0.9625], ["Ge", "2e", 0.7536, 0.25, 0.8271], ["O", "2e", 0.9375, 0.25, 0.6685], ["O", "2e", 0.9496, 0.25, 0.0695], ["O", "4f", 0.456, 0.5179, 0.2171]], "relaxed_in": "r²SCAN", "starting_structure": "a calculated one from the Alexandria database"}, "ground_state": {"method": "r²SCAN", "program": "dft", "energy_above_hull_meV_per_atom": 64, "magnetic_order": "none"}, "notes_on_the_results": {"notes": ["Every transition is moved up by 0.99 eV, which makes the least direct gap 5.47 eV, as in HSE06. That is also its band gap.", "The transition across r²SCAN's least direct gap, at Γ, is allowed: its Kane energy 2|p|²/m is 1.44 eV, as a mean over polarisations.", "Some polarisation reaches 1 per μm at 5.48 eV, and at 6.05 eV all of them do, a spread of 0.57 eV. The first polarisation lies along b and the last at 36° from c, 90° apart.", "Up to 12 eV, the mean ε₂, smoothed, has peaks of 4.8 at 8.4 eV and 3.8 at 10.7 eV.", "The onsets share the error of HSE06's gap. In our tests on crystals other than halides to which it gave 4 to 6 eV, HSE06 missed 14 measured band gaps by 0.4 eV on average, nearly always too narrow, and 28 edges of absorption by as much, either way."]}, "run_times": {"this_property": ["HSE06 single point with band energies (14 atoms, 24 k-points, bands at 4 k-points): 14 s on 16 vCPUs (AMD EPYC).", "r²SCAN single point with independent-particle optics, 2 runs (14 atoms, 72 k-points): 20 s (1 k-point for the optics, 47 empty bands) and 7.3 min (67 empty bands) on 4 vCPUs (AMD EPYC).", "Together these used 34 vCPU-minutes."]}}